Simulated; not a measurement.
{"step": "Ru(C2H5)Cp(CO)2* + O* → Ru(C2H4)Cp(CO)2* + OH*", "abbreviations": {"Cp": "cyclopentadienyl, C5H5"}, "face": "Ru(10-15)", "about": "Part of a network of reactions for the thermal atomic layer deposition of Ru on itself. The slab was cut from the crystal at rev-vdW-DF2's lattice (a = 2.711, c = 4.276 Å), and is 7.2 Å thick, with its lowest 50% of atoms held. It has narrow (0001) terraces, between steps of both close-packed sorts. In rev-vdW-DF2's tests of this slab with Cl, CO and an adatom, a finer k-mesh than the energies' moved an energy of adsorption by up to 0.01 eV (0.6%), a wider cell (where the site was the same) by 0.01 eV (0.6%), and more held layers by 0.13 eV (7.0%), where the percentages are of those energies' mean size.", "method": "Plane-wave PAW DFT in our DFT code. rev-vdW-DF2 made the structures and vibrations, from starts that learned potentials proposed, and r²SCAN+rVV10, optB88-vdW and RPBE are single points on those structures. optB88-vdW is close kin to rev-vdW-DF2, so their agreement shows little, and RPBE has no dispersion, so it binds large fragments too weakly. A star marks what is adsorbed. Each fragment is alone in its cell on a clean face, where a film that grows is crowded and rough. Energies are electronic, with no zero-point energy unless they say so. The slab is Ru100, with its lowest 50 atoms held, in a cell of 1.69 nm² by 25 Å, with a dipole correction. Its k-mesh is 2×2 shifted for structures and 2×2 shifted for energies, which are extrapolated from a Gaussian smearing of 0.2 eV. Each energy had a search for lower electronic states. rev-vdW-DF2's also tested for a magnet, and the other methods have spin only where it found one. Wavenumbers are with the slab held still, so by the reduced mass the stretch of a bond to one of its atoms is too low, by up to about half where that atom is much the lighter. Reactants and products are each at their lowest found, and apart, from runs that aren't among those timed here. For a metal complex that any cycle doses, a whole silane, H2, O2, O3 and N2O, that is only among the forms in which it lands from the gas. Atoms count as bonded within 1.22 times the sum of their covalent radii plus 0.1 Å, and hollows of different stacking aren't told apart.", "search": "The learned potential PET-MAD began 18 scans and 40 guesses with the bonds half made, and refined the lowest, which it also tried at 24 other places. Another learned potential climbed from 32 copies of the lowest tops. DFT tried 3 of the lowest paths, and a lower one may exist. Moves between sites and conformers are taken to be faster than the step. One calculator jumped between all these structures, which is the likely cause of any warning on its trajectory's energy.", "known_errors": ["Against 15 barriers of small molecules on Ru, Rh, Ir and NiAl, derived from measurements (three are those of functionals that match molecular beams, one of them RPBE), the mean absolute error was 0.41 eV (46% of the mean size) in rev-vdW-DF2, 0.50 (55%) in r²SCAN+rVV10, 0.35 (39%) in optB88-vdW and 0.16 (18%) in RPBE. On average rev-vdW-DF2 put the 7 from the gas 0.56 eV (77%) too low, the 5 splittings on the surface 0.29 eV (31%) too low and the 3 recombinations 0.28 eV (22%) too high. In rev-vdW-DF2, 29 differences between them of over 0.2 eV (0.87 on average) were 58% off, and 86% had the right sign. So rev-vdW-DF2 missed our pass mark (0.2 eV and 25%, with differences under 50% off and 85% right in sign). RPBE met it. Trends between faces are barely tested. No measured case had a halogen, a precursor or a large ligand, or was on Mo or a silicide.", "In all 26 whole reactions that were checked against tabulated enthalpies (of metal halides, carbonyls and RuO₄), all four methods put the way from the gaseous precursor to the film too far uphill, by a mean 1.6 to 1.9 eV a molecule (47% to 57% of the mean size). Their spread doesn't show this error, and how it's shared among the steps is unknown.", "A random 162 steps were searched again on PET-MAD alone, about three times as hard and from another seed. In rev-vdW-DF2 its top was over 0.1 eV lower (about 14% of a typical barrier) in 24, and that much higher in 11. Only 10 of the lower ones were converged saddles that lead to the products, and those were at most 0.5 eV lower.", "As a test of the program alone, VASP made r²SCAN+rVV10 single points on the same structures for 1099 steps of smaller fragments without spin. Its barriers differed from our DFT code's by a mean 0.004 eV (0.6% of their mean size), and by at most 0.03."], "outcome": "The top is a saddle that was converged on DFT's forces, with a negative curvature along its mode. DFT relaxations from its two sides gave the structures before and after it. Those could stop at 0.05 eV/Å, so either may be a shelf and no true minimum.", "in_rev-vdW-DF2": {"apart": {"Ru(C2H5)Cp(CO)2*": "Ru to 4 Ru; C to 1 Ru (×4); O to 1 Ru (×2); C to 3 Ru", "O*": "O to 2 Ru", "Ru(C2H4)Cp(CO)2*": "Ru to 5 Ru; C to 1 Ru (×6); C to 2 Ru (×2); O to 1 Ru (×2); C to 3 Ru", "OH*": "O to 2 Ru"}, "along_the_path": {"before": {"eV_against_the_top_on_the_structures_mesh": -1.45, "parting_C5–H6_Å": 1.1, "forming_H6–O23_Å": 2.72, "bonded": "Ru to 3 Ru; C to 1 Ru (×2); H to 1 Ru; C to 3 Ru; O to 1 Ru (×2); O to 2 Ru"}, "top": {"eV_against_the_top_on_the_structures_mesh": 0.0, "parting_C5–H6_Å": 1.44, "forming_H6–O23_Å": 1.25, "bonded": "Ru to 3 Ru; C to 1 Ru (×2); C to 2 Ru; O to 1 Ru (×2); O to 2 Ru"}, "after": {"eV_against_the_top_on_the_structures_mesh": -1.08, "parting_C5–H6_Å": 2.92, "forming_H6–O23_Å": 0.98, "bonded": "Ru to 3 Ru; C to 1 Ru (×2); C to 2 Ru; O to 1 Ru (×2); O to 2 Ru"}}, "at_the_top": {"bonds_to_the_slab_Å": {"Ru1–Ru(s)": [2.73, 2.85, 2.9], "C5–Ru(s)": [2.38], "C19–Ru(s)": [2.02, 2.21], "O20–Ru(s)": [2.14], "C21–Ru(s)": [2.03], "O22–Ru(s)": [2.06], "O23–Ru(s)": [2.0, 2.04]}, "own_bonds_Å": {"Ru1–C2": 2.28, "C2–C5": 1.53, "Ru1–C9": 2.32, "Ru1–C11": 2.36, "C9–C11": 1.42, "Ru1–C13": 2.3, "C11–C13": 1.43, "Ru1–C15": 2.23, "C13–C15": 1.43, "Ru1–C17": 2.24, "C9–C17": 1.42, "C15–C17": 1.44, "Ru1–C19": 2.02, "C19–O20": 1.26, "Ru1–C21": 2.06, "C21–O22": 1.28, "H6–O23": 1.25}, "bader_charge_e": -1.69, "bader_charges_e": {"Ru1": 0.64, "C2": -0.12, "C5": -0.33, "C9": -0.07, "C11": -0.1, "C13": -0.09, "C15": -0.09, "C17": -0.09, "C19": 0.38, "O20": -1.07, "C21": 0.4, "O22": -1.09, "O23": -0.96}, "work_function_eV": {"clean": 4.87, "with_it": 4.31}, "d_band_centre_of_the_bonded_atoms_when_clean_eV": -1.43, "largest_move_of_a_slab_atom_Å": 0.2, "wavenumbers_cm-1": "1581i 47 61 72 89 113 136 156 159 183 231 253 279 283 299 306 308 316 331 352 364 417 423 459 471 545 564 567 570 608 646 698 791 810 815 824 832 892 905 938 950 990 999 1002 1045 1046 1100 1109 1187 1190 1218 1232 1244 1341 1343 1379 1394 1405 1408 1411 2643 2862 2959 3027 3071 3135 3141 3150 3160"}}, "notes": ["Whatever has over nine atoms other than H is in a wider cell than the rest. Each energy is taken against its own cell's clean slab."], "doubts": ["Some of these results are doubtful; see the notes after them."], "notes_on_the_results": {"doubts": ["Ru(C2H4)Cp(CO)2* has a ring that lies on the slab, and holds its Ru by only one carbon, so it's well on the way to splitting."]}, "run_times": ["a search for a fragment's poses with the learned potential PET-MAD (122 atoms): 2,779 s on 16 vCPUs (AMD EPYC).", "a search for a step's saddles with the learned potential PET-MAD (123 atoms): 1,996 s on 16 vCPUs (AMD EPYC).", "rev-vdW-DF2 search for a saddle and its ends in our DFT code, with the learned potential PET-MAD choosing the steps, 2 runs (123 atoms): 1,501 to 16,030 s each on 16 vCPUs (AMD EPYC, Intel Xeon).", "rev-vdW-DF2 relaxation of a slab in our DFT code (100 atoms): 60 s on 16 vCPUs (AMD EPYC).", "rev-vdW-DF2 single point on a slab in our DFT code, with a search for lower electronic states, 3 runs (100 to 123 atoms): 44 to 722 s each on 16 vCPUs (AMD EPYC).", "r²SCAN+rVV10 single point on a slab in our DFT code, with a search for lower electronic states, 2 runs (100 to 123 atoms): 226 to 1,411 s each on 16 vCPUs (AMD EPYC, Intel Xeon).", "optB88-vdW single point on a slab in our DFT code, with a search for lower electronic states, 2 runs (100 to 123 atoms): 54 to 314 s each on 16 vCPUs (AMD EPYC, Intel Xeon).", "RPBE single point on a slab in our DFT code, with a search for lower electronic states, 2 runs (100 to 123 atoms): 59 to 128 s each on 16 vCPUs (Intel Xeon).", "searches for saddles and their ends with a learned potential, and not DFT (123 atoms): 25 s on one shared H100.", "rev-vdW-DF2 force constants of an adsorbate by finite differences in our DFT code, 4 runs (123 atoms): 1,546 to 4,032 s each on 16 vCPUs (AMD EPYC, Intel Xeon)."]}